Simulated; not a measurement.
{"formula": "LaIr2B2N", "space_group": "I4/mmm", "property": "relaxed structure and formation energy", "method": {"name": "r²SCAN", "program": "our DFT code", "known_error": "On alloys and other crystals with few anions or none in our tests, it missed measured formation enthalpies by 0.05 eV per atom and volumes by 1.5% on average. Its competing phases and elements may have used any of our builds. Put on one zero, their energies agreed within 0.13 meV per atom in nine of ten, but about one magnetic run in fifty ended in another state."}, "notes": ["A learned potential took the relaxation's first steps, and DFT finished it. No distortion of lower symmetry was looked for, except any that an order of spins or orbitals brings, so the crystal may be unstable against one.", "The values with spin–orbit coupling rest on a further run, with no atom moved. All the others leave it out. In our tests on six compounds, our DFT code and VASP differed by 0.01 eV per atom on average in the coupling's effect on the formation energy.", "The hull is built from a list of measured and predicted phases of these elements, in the same method. Most of those were relaxed by a learned potential and then loosely by DFT, which in a few left the potential's cell as it was.", "In our tests the cohesive energies of 22 transition metals missed by 0.4 eV per atom on average, and a compound carries its elements' errors in proportion.", "The states at the Fermi level are averaged over about 0.1 eV.", "Our list of phases has no other structure of this formula, so none was compared."], "structure": {"cell": {"a": 3.898, "c": 10.108}, "sites": [["La", "2a", 0, 0, 0], ["Ir", "4d", 0, 0.5, 0.25], ["B", "4e", 0, 0, 0.3537], ["N", "2b", 0, 0, 0.5]], "relaxed_in": "r²SCAN", "before_relaxation": {"source": "a calculated one, made by putting other elements into a structure from the Materials Project or the Crystallography Open Database and relaxing it with the learned potential PET-OMat", "space_group": "I4/mmm", "cell": {"a": 3.909, "c": 10.171}, "sites": [["La", "2a", 0, 0, 0], ["Ir", "4d", 0, 0.5, 0.25], ["B", "4e", 0, 0, 0.3549], ["N", "2b", 0, 0, 0.5]]}}, "values": {"formation_energy_eV_per_atom": -1.055, "energy_above_hull_meV_per_atom": 0, "cohesive_energy_eV_per_atom": 6.95, "band_gap_eV": 0.0, "states_at_fermi_level_per_eV_per_atom": 0.16, "unenhanced_sommerfeld_coefficient_mJ_per_K2_per_mol_of_atoms": 0.39, "density_g_per_cm3": 12.09, "volume_Å3_per_atom": 12.8, "magnetic_order": "none", "formation_energy_with_spin_orbit_eV_per_atom": -1.042, "band_gap_with_spin_orbit_eV": 0.0, "states_at_fermi_level_with_spin_orbit_per_eV_per_atom": 0.18, "dimensions_of_bonding": 3, "is_polar": false, "nearest_neighbours_Å": {"B–N": 1.48, "Ir–B": 2.21, "La–N": 2.76}, "neighbours": {"La": "4 N at 2.76 Å, 10 B (8 at 3.13 and 2 at 3.57 Å), 8 Ir at 3.19 Å and 4 La at 3.90 Å", "Ir": "4 B at 2.21 Å, 4 Ir at 2.76 Å and 4 La at 3.19 Å [IrB₄ tetrahedron, angles 103 to 123°]", "B": "1 N at 1.48 Å and 4 Ir at 2.21 Å", "N": "2 B at 1.48 Å (180° apart) and 4 La at 2.76 Å"}, "lowest_mixture_of_other_formulas": [{"formula": "La2Ir5B4", "space_group": "Fmmm", "share_of_atoms": 0.306, "formation_energy_eV_per_atom": -0.805, "structure_is_by_analogy": true}, {"formula": "La2Ir5B2", "space_group": "R-3m", "share_of_atoms": 0.25, "formation_energy_eV_per_atom": -0.771, "structure_is_by_analogy": true}, {"formula": "BN", "space_group": "P6_3/mmc", "share_of_atoms": 0.222, "formation_energy_eV_per_atom": -1.379, "structure_is_from": "the Materials Project"}, {"formula": "LaIrBN", "space_group": "P4/nmm", "share_of_atoms": 0.222, "formation_energy_eV_per_atom": -1.243, "structure_is_from": "OQMD"}], "energy_above_that_mixture_meV_per_atom": -34}, "notes_on_the_results": {"notes": ["Through its 4 N, La shares edges with 4 La, and corners with 4 La (La–N–La 180°). That count leaves out Ir and B.", "The formation energy is relative to double hcp La, fcc Ir, α-rhombohedral B and N₂ molecules.", "No lower state came from starting with parallel spins."]}, "run_times": {"relaxation_and_ground_state": ["The learned potential PET-MAD, first guess at the structure, which DFT may not use (6 atoms): 12 s on 4 vCPUs (AMD EPYC).", "Our DFT code, r²SCAN single point, 5 runs (6 atoms): from 5 s (400 k-points, light settings) to 9 s (400 k-points, spin-polarised, light settings) on 4 vCPUs, summing to 37 s.", "Our DFT code, r²SCAN relaxation (6 atoms, 512 k-points, 5 steps): 13 s on 4 vCPUs (AMD EPYC).", "Our DFT code, r²SCAN single point with band energies (6 atoms, 576 k-points, bands at 284 k-points): 17 s on 4 vCPUs (Intel Xeon).", "Our DFT code, r²SCAN single point with density of states (6 atoms, 243 k-points, 1,944-point k-mesh for the density of states): 10 s on 4 vCPUs (AMD EPYC).", "Our DFT code, r²SCAN+SOC single point with density of states (6 atoms, 243 k-points, 1,944-point k-mesh for the density of states): 10 s on 16 vCPUs (AMD EPYC).", "Together these used 8.6 vCPU-minutes."]}}